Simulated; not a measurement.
{"formula": "PuI2", "space_group": "P6_3mc", "property": "orbital make-up of the electronic states", "method": {"name": "r²SCAN+rVV10, with Löwdin's projections of the states", "program": "our DFT code", "known_error": "In our tests on 61 crystals, our DFT code and VASP agreed within 0.05 eV on a centre and 1 point on a share nine times in ten, but another choice of orbitals often changes a share by 10 to 60% of itself, and typically moves a centre by 0.1 eV, or by 0.3 for an early metal's d and 0.7 for a metal's p."}, "notes": ["Our DFT code projects the states on free atoms' orbitals, made orthogonal by Löwdin's method, and our own script averages over energy, so counts and shares are approximate.", "A shell's centre is the mean energy of the middle 80% of its filled states, over all its element's atoms, and its marks are the means around their 10% and 90% points. Its count includes its share of the bonds, so a formally empty shell has one too.", "Energies are from the Fermi level, and states are counted down to −12 eV, or −17 for Pu 6d and I 5p. A shell may have gaps between its marks, so its centre is a mean and needn't be a level. Weight in a distant band can pull a mark far out, and the centre too.", "In reality the 5f states of Pu are much changed by spin–orbit coupling and by correlation, which are left out, so their figures are only a rough guide.", "Densities of states are of both spins, and are converged to about 5%, except beside narrow peaks and in dips. Those at the Fermi level are averaged over about 0.1 eV, so beside a steep edge they take in its tail.", "The rest of the states lies in shells that aren't named, such as most elements' outer s, or in no orbital, as between the atoms. Most metals' empty p shells aren't projected on, so their neighbours' counts and shares take in part of that weight.", "The d shell of Pu is wide enough to take in part of the neighbours' states, so its weight in the filled states and at the Fermi level can be too high.", "These states are calculated without spin–orbit coupling, which would split I 5p.", "The remaining notes are on the crystal's structure and ground state.", "A partly filled 5f shell has several states in r²SCAN, and a calculation can end in one that is up to 0.1 eV per atom above the lowest, with another gap and another ranking of the magnetic orders. In our tests, r²SCAN's volumes for metals with moments on plutonium ran from 6% too small to 10% too large. In our tests, r²SCAN put plutonium's dihalides, Pu₂Cl₅ and Pu₂Br₅ 50 to 150 meV per atom below mixtures of the metal and the trihalide. That is doubtful, since a study of the phase diagram of Pu and PuCl₃ found no lower chloride (Los Alamos report LADC-5728).", "The ground state's moments on plutonium are the spins alone, without the orbital moments that spin–orbit coupling brings. The real moments on plutonium, and their order, may be quite different, and in many such metals they vanish.", "DFT can miss strong correlation in the 5f bands of plutonium, so the real states at the Fermi level may be quite different.", "Without a U, r²SCAN+rVV10 can turn an insulating oxide or halide with moments into a metal.", "r²SCAN+rVV10 can give a metal moments that are too large, or that the real one lacks, and can choose the wrong order."], "caution": "The crystal's structure or ground state is in some doubt; see the notes after the results.", "values": {"filled_shells": {"Pu 6d": {"electrons_per_atom": 2.0, "centre_eV": null, "lower_mark_eV": null, "upper_mark_eV": -0.4}, "Pu 5f": {"electrons_per_atom": 5.7, "centre_eV": -0.97, "lower_mark_eV": -1.8, "upper_mark_eV": -0.4}, "I 5p": {"electrons_per_atom": 5.1, "centre_eV": -4.29, "lower_mark_eV": -5.4, "upper_mark_eV": -3.5}}, "states_at_the_fermi_level_per_eV_per_atom": 0.62, "mean_states_per_eV_per_atom_in_ranges_from_the_fermi_level": {"−1.5 to 0 eV": 1.26, "−0.3 to 0 eV": 0.51, "0 to 0.3 eV": 1.28, "0 to 1.5 eV": 0.69}, "shares_at_the_fermi_level_percent": {"Pu 5f": 89, "I 5p": 6, "Pu 6d": 4, "the rest": 1}, "states_at_the_fermi_level_per_eV_per_atom_of_its_element": {"Pu 6d": 0.076, "Pu 5f": 1.67, "I 5p": 0.056}}, "structure": {"cell": {"a": 4.256, "c": 14.756}, "sites": [["Pu", "2b", "1/3", "2/3", 0], ["I", "2a", 0, 0, 0.1348], ["I", "2b", "1/3", "2/3", 0.3654]], "relaxed_in": "r²SCAN+rVV10", "starting_structure": "a guess, made by putting other elements into another crystal's structure, and relaxing or resizing it with learned potentials"}, "ground_state": {"method": "r²SCAN+rVV10", "program": "our DFT code", "energy_above_hull_meV_per_atom": 26, "magnetic_order": "ferromagnetic", "kind_of_order_is_decided_in_this_method": false}, "notes_on_the_results": {"notes": ["Part of Pu 6d lies far down, among the s bands, which pull its lower mark down to −14.3 eV, and can pull its centre too, which comes out at −4.99 eV, so neither is given as a value.", "Within 1.5 eV of the Fermi level the density of states, per eV and atom and averaged over about 0.1 eV, is highest (3.55) at −1.10 eV. It stays above half of that from −1.23 to −1.02 eV. Within 1.5 eV of the Fermi level it is lowest (0.29) at −0.65 eV.", "The remaining notes are on the crystal's structure and ground state.", "The crystal's relaxation began in space group Cmc2_1 with 6 atoms in the primitive cell, and ended within 0.03 Å of the higher symmetry of space group P6_3mc.", "The crystal lies 26 meV per atom above another structure of this formula, one built by analogy with a form of NdI₂, in space group I4/mmm.", "The magnetic order is undecided, since the lowest states are too close to rank with confidence."]}, "run_times": {"this_property": ["Our DFT code, r²SCAN+rVV10 single point with density of states (6 atoms, 300 k-points, 1,620-point k-mesh for the density of states, spin-polarised): 3.5 min on 16 vCPUs (Intel Xeon)."]}}